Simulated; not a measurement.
{"formula": "Cs3Pr2TmS6", "space_group": "C2/m", "property": "relaxed structure and formation energy", "method": {"name": "r²SCAN+rVV10", "program": "our DFT code"}, "notes": ["A learned potential took the relaxation's first steps, and DFT finished it. No distortion of lower symmetry was looked for, except any that an order of spins or orbitals brings, so the crystal may be unstable against one.", "The hull is built from a list of measured and predicted phases of these elements, in the same method. Most of those were relaxed by a learned potential and then loosely by DFT, which in a few left the potential's cell as it was.", "A label such as Cs1 counts that element's sites, in the structure's order.", "The formation energy is relative to bcc Cs, double hcp Pr, hcp Tm (taken without spin, though weak 5d moments would lower that metal by about 25 meV per atom in r²SCAN with 4f frozen) and orthorhombic S₈.", "Our list of phases has no other structure of this formula, so none was compared.", "Pr and Tm are calculated as trivalent, with their 4f electrons held in the core, so those moments and levels are left out. Their PAW files are pslibrary's, regenerated with an added f projector that was set by agreement with VASP.", "Holding 4f in the core leaves false steps in formation energy from one lanthanide to the next. The energy above the hull mostly cancels these steps. A frozen 4f shell overstates the lanthanides' contraction. In our r²SCAN tests against measured cells, insulators' volumes were typically 2% too large with Pr or Nd and 1 to 2% too small with Dy to Tm, against 0.5% too large with Y, La or Lu. Tm's empty 4f level may really lie below the conduction band, and narrow the gap.", "The gap in r²SCAN+rVV10 is usually too narrow, unless a real 4f level lies inside it."], "structure": {"cell": {"a": 7.209, "b": 12.485, "c": 8.396, "beta": 106.63}, "sites": [["Cs", "2a", 0, 0, 0], ["Cs", "4g", 0, 0.3308, 0], ["Pr", "4h", 0, 0.1665, 0.5], ["Tm", "2d", 0, 0.5, 0.5], ["S", "4i", 0.2437, 0, 0.6873], ["S", "8j", 0.2216, 0.3406, 0.6862]], "relaxed_in": "r²SCAN+rVV10", "before_relaxation": {"source": "a calculated one from the Alexandria database", "space_group": "C2/m", "cell": {"a": 7.29, "b": 12.626, "c": 8.448, "beta": 106.73}, "sites": [["Cs", "2a", 0, 0, 0], ["Cs", "4g", 0, 0.3318, 0], ["Pr", "4h", 0, 0.1666, 0.5], ["Tm", "2d", 0, 0.5, 0.5], ["S", "4i", 0.2417, 0, 0.6853], ["S", "8j", 0.2216, 0.34, 0.6845]]}}, "values": {"formation_energy_eV_per_atom": -2.131, "energy_above_hull_meV_per_atom": 10, "band_gap_eV": 2.4, "gap_is_direct": false, "least_direct_gap_eV": 2.65, "density_g_per_cm3": 4.78, "volume_Å3_per_atom": 30.17, "magnetic_order_without_4f_moments": "none", "dimensions_of_bonding": 3, "is_polar": false, "nearest_neighbours_Å": {"Tm–S": 2.74, "Pr–S": 2.88, "Cs–S": 3.45}, "neighbours": {"Cs1": "6 S (4 at 3.45 and 2 at 3.55 Å)", "Cs2": "6 S (2 at 3.45, 2 at 3.46 and 2 at 3.54 Å)", "Pr": "6 S at 2.88 Å [PrS₆ octahedron, angles 82 to 95°]", "Tm": "6 S (4 at 2.74 and 2 at 2.75 Å) [TmS₆ octahedron, angles 87 to 93°]", "S1": "1 Tm at 2.75 Å, 2 Pr at 2.88 Å and 3 Cs (2 at 3.46 and 1 at 3.55 Å)", "S2": "1 Tm at 2.74 Å, 2 Pr at 2.88 Å and 3 Cs (2 at 3.45 and 1 at 3.54 Å)"}, "lowest_mixture_of_other_formulas": [{"formula": "CsPrS2", "space_group": "P6_3/mmc", "share_of_atoms": 0.667, "formation_energy_eV_per_atom": -2.123, "structure_is_from": "the Materials Project"}, {"formula": "CsTmS2", "space_group": "P6_3/mmc", "share_of_atoms": 0.333, "formation_energy_eV_per_atom": -2.178, "structure_is_from": "the Materials Project"}], "energy_above_that_mixture_meV_per_atom": 10}, "notes_on_the_results": {"notes": ["Through its 6 S, Pr shares edges with 3 Pr and 3 Tm. Through its 6 S, Tm shares edges with 6 Pr. That count leaves out Cs.", "No moments survive from a start with parallel spins.", "The band gap is indirect, from Γ to the zone-boundary point k = (0, 1, 0). The least direct gap lies at a point near k = (0.5, 0.39, −0.5). Here k is in the reciprocal axes of the conventional cell."], "on_the_method": {"known_error": "On compounds with a large volume per atom in our tests, it missed measured formation enthalpies by 0.06 eV per atom and volumes by 1.7% on average. Its competing phases and elements may have used any of our builds. Put on one zero, their energies agreed within 0.13 meV per atom in nine of ten, but about one magnetic run in fifty ended in another state."}}, "run_times": {"relaxation_and_ground_state": ["The learned potential PET-OMat, first guess at the structure, which DFT may not use (12 atoms): 5 s on 4 vCPUs (AMD EPYC).", "Our DFT code, r²SCAN+rVV10 single point (12 atoms, 24 k-points, spin-polarised): 40 s on 4 vCPUs (Intel Xeon).", "Our DFT code, r²SCAN+rVV10 single point (12 atoms, 100 k-points): 12 s on 16 vCPUs (Intel Xeon).", "Our DFT code, r²SCAN+rVV10 relaxation (12 atoms, 24 k-points, 4 steps): 9 s on 16 vCPUs (Intel Xeon).", "Our DFT code, r²SCAN+rVV10 single point with band energies, 3 runs (12 atoms, 24 k-points): from 10 s (bands at 36 k-points) to 13 s (bands at 77 k-points) on 16 vCPUs (Intel Xeon), summing to 35 s.", "Together these used 18 vCPU-minutes."]}}